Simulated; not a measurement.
{"formula": "TiP2O7", "space_group": "Pa-3", "property": "dielectric response", "method": {"name": "r²SCAN perturbation theory, at 0 K", "program": "dft", "known_error": "In our tests against measurements, in r²SCAN, electronic permittivities under 5, in transition metals' compounds, were typically 10% off (4 crystals), and static ones under 20 were 4% off (85, mostly measured at room temperature)."}, "notes": ["The indices and the reflectance, at normal incidence, hold well below the gap and above the vibrations, and the polarisability is by Clausius and Mossotti's relation.", "Tensors have x along a and y in the plane of a and b, and a Born tensor is that of the atom at its site's listed position, with a row for each direction of the field. An element's sites are numbered in the structure's order.", "The listed frequencies are harmonic, at Γ and transverse, with each degenerate set given once. Stability away from Γ wasn't calculated.", "The remaining notes are on the crystal's structure and ground state.", "A real form can lie above another if it is made at high pressure or temperature. DFT can also misrank two forms, as r²SCAN puts rutile above anatase, and hcp Co above bcc.", "In a wide-gap oxide of Ti, V, Nb, Ta, Mo or W, the gap in r²SCAN is typically 0 to 15% below the measured edge of absorption, by our tests."], "caution": "Some of these results are doubtful; see the notes after them.", "structure": {"cell": {"a": 8.142}, "sites": [["Ti", "4a", 0, 0, 0], ["P", "8c", 0.3883, 0.3883, 0.3883], ["O", "4b", 0.5, 0.5, 0.5], ["O", "24d", 0.0583, 0.7129, 0.4147]], "relaxed_in": "r²SCAN", "starting_structure": "a calculated one from the Materials Project"}, "values": {"static_permittivity": 13.7, "electronic_permittivity": 3.43, "ionic_permittivity": 10.2, "refractive_index": 1.85, "principal_refractive_indices": [1.851, 1.851, 1.851], "birefringence": 0.0, "reflectance_below_the_gap": 0.089, "electronic_polarisability_Å3_per_formula_unit": 14.4, "static_permittivity_tensor": [[13.7, 0, 0], [0, 13.7, 0], [0, 0, 13.7]], "electronic_permittivity_tensor": [[3.43, 0, 0], [0, 3.43, 0], [0, 0, 3.43]], "born_charges_e": [{"site": "Ti", "mean": 6.46, "tensor": [[6.46, 0.08, -0.3], [-0.3, 6.46, 0.08], [0.08, -0.3, 6.46]]}, {"site": "P", "mean": 5.0, "tensor": [[5.0, -0.07, -0.51], [-0.51, 5.0, -0.07], [-0.07, -0.51, 5.0]]}, {"site": "O1", "mean": -2.22, "tensor": [[-2.22, -1.11, -1.03], [-1.03, -2.22, -1.11], [-1.11, -1.03, -2.22]]}, {"site": "O2", "mean": -2.37, "tensor": [[-1.41, -0.94, 0.21], [-0.98, -4.26, 0.94], [0.23, 1.01, -1.45]]}], "infrared_active_frequencies_cm-1": [39, 68, 126, 190, 218, 277, 290, 330, 375, 388, 547, 584, 610, 985, 1072, 1082, 1178], "permittivity_that_each_adds": [0.31, 0.44, 0.06, 0.14, 0.11, 2.2, 2.92, 2.47, 0.03, 0.02, 0.11, 0.09, 0.0, 0.25, 0.95, 0.13, 0.02], "other_optical_frequencies_cm-1": [8, 82, 84, 138, 166, 199, 233, 247, 274, 282, 290, 314, 319, 350, 373, 380, 397, 536, 542, 551, 554, 593, 703, 714, 992, 1061, 1064, 1073, 1148, 1173, 1189, 1295], "highest_polar_longitudinal_frequency_cm-1": 1285}, "ground_state": {"method": "r²SCAN", "program": "dft", "energy_above_hull_meV_per_atom": 26, "magnetic_order": "none"}, "notes_on_the_results": {"notes": ["Of the 10.2 that the ions add to the mean permittivity, 2.92 comes from the vibration at 290 cm⁻¹ (kinetic energy 55% O and 43% Ti), 2.47 from that at 330 cm⁻¹ (59% Ti and 33% O) and 2.20 from that at 277 cm⁻¹ (51% O and 47% Ti). The lowest vibration that adds 0.1 or more is at 39 cm⁻¹ (86% O), and adds 0.31. The polar vibrations' mean frequency, weighted by what each adds and taken over inverse squares, is 161 cm⁻¹.", "The lowest optical vibration's kinetic energy is 84% O, and the highest one's 67% O and 33% P.", "The lowest frequency is too near zero to tell whether the crystal would distort, since for such a vibration a real one under 20 cm⁻¹ can't be told from an imaginary one.", "The structure's symmetry forbids piezoelectricity.", "The remaining notes are on the crystal's structure and ground state.", "The crystal lies 26 meV per atom above another structure of this formula, one built by analogy with a form of TiAs₂O₇, in space group P2_1/c."]}, "run_times": {"this_property": ["r²SCAN DFPT Γ-point phonons, permittivity and Born charges with their ground state (40 atoms, 3×3×3 k-mesh, further k-points of its own for the field's response): 97 s on 16 vCPUs (AMD EPYC)."]}}